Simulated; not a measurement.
{"formula": "MgHfAgAu", "space_group": "F-43m", "property": "Bader charges", "method": {"name": "r²SCAN, with Bader's analysis of the density", "program": "our DFT code", "known_error": "In our tests on over 100 crystals, our DFT code's and VASP's mean charges of an element differed by 0.01 e in the median, and by about 0.3 e at most, in perchlorates, where our DFT code's match a calculation with all the electrons."}, "notes": ["A Bader charge is not an oxidation state: in a salt it's usually smaller, and in an alloy it also counts how the atoms share the space.", "Our own script averages the atoms' charges, and gives any maximum of the density on a bond between two like atoms of a non-metal or metalloid to those atoms.", "Electrons between the atoms, as in an electride, count as an atom's unless the density has a maximum there.", "The values leave out spin–orbit coupling."], "values": {"mean_charges_e": {"Mg": 1.59, "Hf": 1.65, "Ag": -1.18, "Au": -2.07}, "mean_basin_volumes_Å3": {"Mg": 5.8, "Hf": 14.7, "Ag": 23.7, "Au": 29.3}}, "structure": {"cell": {"a": 6.651}, "sites": [["Mg", "4a", 0, 0, 0], ["Hf", "4b", 0.5, 0.5, 0.5], ["Ag", "4c", 0.25, 0.25, 0.25], ["Au", "4d", 0.75, 0.75, 0.75]], "relaxed_in": "r²SCAN", "starting_structure": "a calculated one from the Alexandria database"}, "ground_state": {"method": "r²SCAN", "program": "our DFT code", "energy_above_hull_meV_per_atom": 47, "magnetic_order": "none"}, "run_times": {"this_property": ["Our DFT code, r²SCAN single point with Bader charges (4 atoms, 14×14×14 k-mesh): 15 s on 4 vCPUs (AMD EPYC)."]}}